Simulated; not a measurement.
{"formula": "HfS3", "space_group": "Cmcm", "property": "Seebeck coefficient against doping and temperature", "of": {"carriers": "holes"}, "method": {"name": "Boltzmann equation at a constant relaxation time, on r²SCAN's bands with spin–orbit coupling and without rVV10", "program": "The DFT code and BoltzTraP2 26.3.1", "known_error": "In our only tests with gaps over 1 eV in r²SCAN, on three oxides and TiCoSb, whose gaps reach 2.2 eV, it fell short of all 14 measured coefficients, typically by a third. Our checks add no k-points between the lines that a note describes, so a value can occasionally be off by several times what they show, above all where many bands cross near an edge, as in a supercell."}, "notes": ["Each mass is that of one parabolic band with as many holes and the same conductivity or Seebeck coefficient.", "While one sign of carrier conducts, the coefficient depends on how the relaxation time changes with energy, and not on its length. The second set of values has scattering in proportion to the density of states, which in doped crystals missed measurements by more, nearly always falling short, and sometimes had the wrong sign.", "Doping only moves the Fermi level in the static crystal's bands, which is crude at 10²¹ per cm³. Phonon drag and polarons are left out, and whether the crystal can be so doped or so heated isn't calculated.", "The remaining notes are on the crystal's structure and ground state.", "The gap in r²SCAN+rVV10 is typically 20 to 30% too narrow, by our tests."], "caution": "Some of these results are doubtful; see the notes after them.", "values": {"net_doping_per_cm3": [1e+18, 1e+19, 1e+20, 1e+21], "seebeck_coefficient_microvolt_per_K": {"300 K": [526, 330, 159, 80], "600 K": [663, 466, 279, 140], "900 K": [717, 545, 351, 180]}, "seebeck_coefficient_with_scattering_by_density_of_states_microvolt_per_K": {"300 K": [454, 258, 83, 40], "600 K": [563, 366, 180, 75], "900 K": [590, 443, 252, 110]}, "seebeck_coefficient_by_axis_microvolt_per_K": {"a": {"300 K": [504, 308, 131, 71], "600 K": [623, 426, 239, 116], "900 K": [667, 503, 310, 149]}, "b": {"300 K": [501, 304, 117, 54], "600 K": [600, 403, 214, 114], "900 K": [683, 494, 303, 167]}, "c": {"300 K": [543, 348, 179, 83], "600 K": [685, 488, 299, 146], "900 K": [735, 561, 366, 188]}}, "conductivity_over_relaxation_time_1e18_per_ohm_m_s": {"300 K": [0.022, 0.22, 1.9, 13], "600 K": [0.017, 0.17, 1.6, 14], "900 K": [0.015, 0.15, 1.5, 14]}, "conductivity_over_relaxation_time_by_axis_1e18_per_ohm_m_s": {"a": {"300 K": [0.023, 0.22, 1.8, 7.4], "600 K": [0.013, 0.13, 1.2, 7.8], "900 K": [0.0099, 0.096, 0.92, 7.2]}, "b": {"300 K": [0.0067, 0.065, 0.52, 1.3], "600 K": [0.0035, 0.034, 0.3, 1.5], "900 K": [0.0023, 0.023, 0.22, 1.6]}, "c": {"300 K": [0.038, 0.37, 3.5, 31], "600 K": [0.033, 0.33, 3.3, 32], "900 K": [0.033, 0.32, 3.2, 32]}}, "undoped_seebeck_coefficient_microvolt_per_K": {"600 K": -504, "900 K": -388}, "undoped_seebeck_coefficient_with_scattering_by_density_of_states_microvolt_per_K": {"600 K": -750, "900 K": -582}, "undoped_seebeck_coefficient_by_axis_microvolt_per_K": {"a": {"600 K": -451, "900 K": -544}, "b": {"600 K": 96, "900 K": 92}, "c": {"600 K": -553, "900 K": -347}}, "undoped_conductivity_over_relaxation_time_1e18_per_ohm_m_s": {"600 K": 3.5e-05, "900 K": 0.0039}, "undoped_conductivity_over_relaxation_time_by_axis_1e18_per_ohm_m_s": {"a": {"600 K": 2.4e-05, "900 K": 0.0032}, "b": {"600 K": 3.9e-06, "900 K": 0.00032}, "c": {"600 K": 7.5e-05, "900 K": 0.0083}}, "undoped_carriers_of_each_sign_per_cm3": {"600 K": 600000000000000.0, "900 K": 7.2e+16}, "fermi_level_below_the_valence_band_top_eV": {"300 K": [-0.09, -0.03, 0.04, 0.18], "600 K": [-0.26, -0.14, -0.01, 0.16], "900 K": [-0.45, -0.27, -0.09, 0.13]}, "conductivity_mass_in_electron_masses": {"300 K": [1.3, 1.3, 1.5, 2.1], "600 K": [1.7, 1.7, 1.8, 2.0], "900 K": [1.9, 1.9, 1.9, 2.1]}, "seebeck_mass_in_electron_masses": {"300 K": [1.3, 1.3, 1.4, 2.8], "600 K": [1.9, 1.9, 2.0, 2.8], "900 K": [2.3, 2.3, 2.4, 2.7]}, "highest_power_factor_over_relaxation_time_1e10_W_per_m_K2_s": {"300 K": 8.3, "600 K": 27, "900 K": 44}, "doping_at_that_power_factor_per_cm3": {"300 K": 1e+21, "600 K": 1e+21, "900 K": 1e+21}, "seebeck_coefficient_at_that_power_factor_microvolt_per_K": {"300 K": 80, "600 K": 140, "900 K": 180}, "with_a_coefficient_of_at_least_100_microvolt_per_K": {"highest_power_factor_over_relaxation_time_1e10_W_per_m_K2_s": {"300 K": 5.7}, "doping_at_that_power_factor_per_cm3": {"300 K": 4e+20}, "seebeck_coefficient_at_that_power_factor_microvolt_per_K": {"300 K": 100}}, "gap_of_these_bands_eV": 1.25}, "structure": {"cell": {"a": 5.1, "b": 18.193, "c": 3.596}, "sites": [["Hf", "4c", 0, 0.1742, 0.25], ["S", "4c", 0, 0.7239, 0.25], ["S", "8g", 0.2042, 0.9111, 0.25]], "relaxed_in": "r²SCAN+rVV10", "starting_structure": "a calculated one from the Alexandria database"}, "ground_state": {"method": "r²SCAN+rVV10", "program": "dft", "energy_above_hull_meV_per_atom": 8, "magnetic_order": "none"}, "notes_on_the_results": {"notes": ["The undoped crystal's own electrons and holes change the coefficient by 10 μV/K or more up to 10¹⁸ per cm³ at 900 K, and the second set's often at heavier doping and lower temperature too. Those values hang on the gap, and on giving electrons and holes the same relaxation time. r²SCAN usually makes a gap too narrow. HSE06 gives these bands a gap of 1.79 eV.", "The bands have a gap of 1.25 eV, against a gap of 1.25 eV without spin–orbit coupling.", "Within 0.3 eV of their top, the valence bands have maxima at the zone-boundary point k = (0, 1, 0) (one valley) and at a point near k = (0.17, 0, 0) (2 valleys, 0.20 eV lower). Here k is in the reciprocal axes of the conventional cell. Valleys with a barrier of under 15 meV between them count as one. Where two bands cross, the interpolation can make the crossing look like a valley.", "The sums count the calculated bands' states within 1.2 eV of the band edges, with BoltzTraP2's limit on the Fermi function's argument (fd._FD_XMAX) set to 60. For the second set, our script finds the mean squared velocity at each energy in bins of 0.005 meV, on up to eight randomly shifted k-meshes.", "BoltzTraP2 interpolated the bands from 827 k-points that symmetry leaves distinct, and misses further points near the edges by about 1 meV. The crystal's lattice planes lie up to 9.1 Å apart, so each k-point near a band edge was put on a line of 16 across the zone, at right angles to those planes. As a check, the sums were repeated with lines of half as many, and with a Fourier series that is smoother from one line to the next, each time with other random shifts. That changes the given tables of Seebeck coefficients and conductivities by 2% or less, with a coefficient's size taken as at least 86 μV/K and at most 500.", "The undoped values hang on the gap, and the coefficient above all on the assumption that electrons and holes have the same relaxation time. At 600 and 900 K they hold only for a perfect crystal, since a real one's defects can outnumber so few carriers. At 300 K so few carriers cross the gap that they aren't given.", "The values without an axis are for grains of all orientations side by side. It can conduct under 5% as well along b as it does at best, so the coefficient there is of little use, and a few carriers of the other sign can set it.", "The highest power factor is sought among the dopings of 10¹⁷ to 10²¹ per cm³ that give the coefficient the carriers' own sign, and leave the Fermi level within 0.5 eV of the gap. At 300, 600 and 900 K it is still rising at one of those limits. At 300 K its coefficient is under 100 μV/K in size, so the carriers' own conduction of heat would leave a poor thermoelectric.", "The remaining notes are on the crystal's structure and ground state.", "The crystal lies 8 meV per atom above another structure of this formula, one from the Materials Project in space group P2_1/m."]}, "run_times": {"this_property": ["r²SCAN single point, 2 runs (8 atoms): 8 s (60 k-points) and 10 s (224 k-points) on 4 vCPUs (AMD EPYC).", "r²SCAN single point with band energies, 2 runs (8 atoms, 60 k-points): 6 s (bands at 4 k-points) and 10 s (bands at 68 k-points) on 4 vCPUs (AMD EPYC).", "r²SCAN+SOC single point with band energies, 3 runs (8 atoms, 60 k-points): from 13 s (bands at 56 k-points) to 20 s (bands at 136 k-points) on 16 vCPUs (AMD EPYC), summing to 51 s.", "r²SCAN+SOC single point with band energies, 3 runs (8 atoms, 60 k-points): from 2.7 min (bands at 183 k-points) to 3.4 min (bands at 184 k-points) on 4 vCPUs (Intel Xeon), summing to 9.4 min.", "BoltzTraP2, band interpolation and Boltzmann transport, 3 runs (8 atoms, 10 bands): from 13 s (455 irreducible k-points) to 17 s (827 irreducible k-points) on 4 vCPUs (AMD EPYC), summing to 47 s.", "BoltzTraP2, band interpolation and search for valleys (8 atoms, 10 bands, 283 irreducible k-points): 4 s on 4 vCPUs (AMD EPYC).", "Together these used 57 vCPU-minutes."]}}